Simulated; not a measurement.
{"defect": "O in place of C", "passivant": "H", "place": "0.5 Å into the 4H-SiC from interface 1, the Si face, (0001), of 4H-SiC under SiO₂", "stack": "SiO₂ on the polar faces of 4H-SiC", "series": ["H beside O on the C site of 4H-SiC in a stack of SiO₂ on the polar faces of 4H-SiC, by its depth at interface 1, the Si face, (0001), of 4H-SiC under SiO₂"], "model": "The clean cell has 282 atoms and is 11.1 × 11.1 Å in the plane. It repeats 15 Å of 4H-SiC and 11 Å of amorphous SiO₂, with no vacuum. In the plane the 4H-SiC has r²SCAN's lattice constant (a = 3.078 Å). The film is one small, fully bonded network of about 2.2 g/cm³, which stands in for the glass. Interface 1 has 11 Si–O bonds to the film, with one C adatom on three Si. Interface 2 has eight C–Si and three C–O bonds to the film. The cell is one of 48 networks that were annealed by switching bonds under a model of springs, with eight H atoms on chosen sorts of site. The learned potential PET-MAD relaxed the lowest, and r²SCAN chose among eight for a low energy, a clean gap, a small field in the channel and a usual density. The cell was aged until 47 anneals and pushes with PET-MAD proposed nothing that r²SCAN put 0.01 eV lower. r²SCAN then relaxed its atoms and its period. A real interface has many local structures, and this is only one.", "method": "Plane-wave PAW DFT in our DFT code, with waves that fade out about a cutoff of 510 eV and end at 561, the one k-point (¼, ¼, ¼) and 0.01 eV of Gaussian smearing. The meta-GGA r²SCAN and the screened hybrid HSE06 each relaxed all the atoms, at a fixed lattice. The learned potential PET-MAD, which knows no charge, relaxed 52 starts of the bare defect and 80 with the passivant, and proposed their forms. Rough neutral single points, and then the relaxed states' orbitals, suggested which charges could be stable with the Fermi level between about -1.6 and 4.7 eV on HSE06's scale below. No charge past ±4 was tried, nor past ±2 in a cell that differs from the clean one only by an O atom or an added H. r²SCAN relaxed the likeliest forms, and any that were built by rule, with the charge +2, +1, 0, −1 or −2 when bare and +3, +2, +1, 0 or −1 with the passivant. In each charge that the bare defect or the passivated one held, it also relaxed any new form among the lowest two that another learned potential found from those forms and 32 or more distortions. For the bare and the passivated defect that search had two rounds, whose starts and forms are counted together, repeats included. The second had more and other distortions, and handed up to twice as many forms to r²SCAN. Since the first binding energies suggested that the two cells had settled differently, each was then also started from the other's stable states, with the passivant taken out or put in as ions. HSE06 relaxed the lowest of them, and further starts. Each charge's lowest state was then solved again with a free spin and a search for lower electronic states. A charge counts only if it stays at the defect, and its periodic images are removed by this study's own solution of Komsa and Pasquarello's model for layered dielectrics. The single points are only of the charges that HSE06 holds. So small a cell can't show a shallow level. A layer's band edges are calculated apart, in the same functional on a k-mesh, and lined up by the potential at its inner atoms. They are the bulk material's, and lack a thin layer's confinement, though a monolayer's are those of the lone sheet. A crystal's have r²SCAN's shift from spin–orbit coupling, which nothing else has, and a glass's lie in the tails of its bands. No energy has vibrations or temperature.", "known_errors": "Against 10 measured activation energies of H₂'s reaction with dangling bonds and of the H's loss, with zero-point terms, HSE06 was 0.35 eV off on average (16% of their size). That missed our marks, but beat predicting no change between like cases. The others' mean misses were: HISS 0.36 eV (17%), r²SCAN 0.39 eV (18%). At the Si and Ge of a channel, its barriers counted from H₂ in the gas were on average 0.33 eV too low (21%), and its energies to free an H atom 0.48 eV too high (18%). Some of the measured barriers count from H₂ dissolved in the oxide, which could move that first error by 0.1 eV (6%) either way. Those are all in Si, SiGe, SiC or SiO₂, and no other material's, passivant's or step's energy was checked. r²SCAN's anharmonic X–H stretches were on average 2.6% from 12 measured ones, some of them on free surfaces. That failed our check, as it did no better between like cases than predicting no change. Against 10 measured levels of dangling bonds at Si and SiC under SiO₂, HSE06 was 0.58 eV off on average (28% of the gap). That failed our check, as it did no better between like cases than predicting no change. On Si its +1/0 levels were on average 0.31 eV too low (28%), and its 0/−1 levels 0.13 eV too high (12%). On SiC those of a C adatom over a second-layer C, which may not be the measured centre, were 2.01 eV too high (62%). On the hollow site, which was tried afterwards, its +1/0 level was 0.43 eV too low (13%), and its 0/−1 level 0.92 eV too high (28%). Against 46 measured levels of main-group defects in bulk crystals, placed in the middle of such stacks' channels, HSE06 gave a value for 43, and was 0.13 eV off on average (7% of the gap). That missed our marks, but beat predicting no change between like cases. Against 24 measured levels of transition metals placed likewise, HSE06 was 0.18 eV off on average (13% of the gap). That passed our check. Against 9 measured levels in insulators, which are less surely assigned, HSE06 gave a value for 7, and was 0.54 eV off on average (8% of the insulator's calculated gap), mostly too low. That missed our marks, but beat predicting no change between like cases. Against 36 measured valence offsets at insulators, HSE06 was 0.73 eV off on average (36% of their size), mostly too low. That missed our marks, but beat predicting no change between like cases. HSE06's isotropic hyperfine couplings were a median of 22% from 9 measured ones. That missed our marks, but beat predicting no change between like cases. This stack's HSE06 barrier for holes from 4H-SiC into amorphous SiO₂, at its (0001) face, is 0.64 eV (23%) under the median of 4 laboratories' measurements, which span 1.1 eV. This stack's HSE06 barrier for electrons from the valence edge of 4H-SiC into amorphous SiO₂, at its (0001) face, is 0.72 eV (12%) under one laboratory's measurement. A 4×4 k-mesh moved r²SCAN's formation energies of seven defects by up to 0.03 eV (about 1%) in a stack on Si that is 12 Å wide, and a Si vacancy's by 0.18 eV (about 5%) in one of 11 Å. The search for forms had one round unless the method says two, and it can miss a lower one, above all in a glass. After one round, a harder search put some charge over 0.1 eV lower in r²SCAN in 18 of 70 random defects, by 0.55 eV on average (19% of those formation energies) and up to 1.3. After two, a third round did so in 8 of 50 others, by 0.47 eV on average (23% of those formation energies) and up to 1.0. A state with fewer than two unpaired electrons had our DFT code's light search for lower electronic states, and its standard one lowered none of 180 such states. In 139 defects, VASP's r²SCAN levels on the same structures differed by 0.02 eV on average (0.8% of the first layer's HSE06 gap). In 73 cases drawn at random, a wider search from another seed found a passivated form over 0.1 eV lower in r²SCAN for 21, by up to 3.44 eV (74% of its binding energy). In 69 cases, VASP's r²SCAN binding energy on the same structures differed by 0.03 eV on average (0.5%).", "notes": ["The lone interstitial: In HSE06's charge +1 it brings the new bonds Si87–H283 and C102–H283. In HSE06's charge −1 it brings the new bonds Si76–H283, Si81–H283, Si87–H283 and Si116–H283.", "At a level outside the gap of 4H-SiC, one of the two charges would in time give its carrier to those bands. It stays at the defect here, since this thin cell's gap is wider or its own atoms hold it.", "Bare: In charge +1 it lies 1.5 Å into the 4H-SiC from interface 1, the Si face, (0001), of 4H-SiC under SiO₂."], "conventions": "Edges, levels and orbitals count from each functional's own valence edge of 4H-SiC, where that layer comes nearest to the bare defect, though a lone interstitial inside that layer counts from the edge at its own place. A built-in field makes that edge vary with depth, which moves any energy that changes the charge. A binding energy is what it takes to remove the passivant, and a reaction energy is negative where passivation gives energy off. An energy at an edge or at mid-gap has the Fermi level there in 4H-SiC, and each defect in its lowest held charge. Atoms keep their numbers in the clean stack, added ones follow those, and z runs across the layers. Each near atom is at its periodic image nearest the defect, so a bond may cross the cell's edge. An IAO charge is an atom's charge in our DFT code's intrinsic atomic orbitals.", "band_edges_eV": {"HSE06": {"4H-SiC": {"valence": 0.0, "conduction": 3.13}, "amorphous SiO₂": {"valence": -2.18, "conduction": 5.29}}, "HISS": {"4H-SiC": {"valence": 0.0, "conduction": 3.67}, "amorphous SiO₂": {"valence": -2.56, "conduction": 5.99}}, "TASK": {"4H-SiC": {"valence": 0.0, "conduction": 2.96}, "amorphous SiO₂": {"valence": -2.02, "conduction": 6.48}}, "r²SCAN": {"4H-SiC": {"valence": 0.0, "conduction": 2.6}, "amorphous SiO₂": {"valence": -1.76, "conduction": 4.6}}, "G₀W₀ from HSE06, in the bulk crystal, on HSE06's scale, with no like correction to the defect's levels": {"known_error": "G₀W₀'s edges aren't shown to be better than the hybrids'. It has no vertex terms or vibrations, its gap of Si is 1.41 eV, or 26% over the 1.12 measured at room temperature, and a start from r²SCAN made seven crystals' gaps 6 to 15% narrower.", "4H-SiC": {"valence": -0.68, "conduction": 3.01}}}, "binding_energy_eV": {"against a free H atom": {"with both in charge +2": {"HSE06": 1.15, "HISS": 1.19, "r²SCAN": 1.17}, "with both in charge +1": {"HSE06": 3.33, "HISS": 3.42, "r²SCAN": 3.35}, "with both in charge 0": {"HSE06": 1.8, "HISS": 1.91, "r²SCAN": 1.96}, "with both in charge −1": {"HSE06": 2.45, "HISS": 2.55, "r²SCAN": 2.45}, "at the valence edge": {"HSE06": 2.31, "HISS": 2.59, "r²SCAN": 2.22}, "at mid-gap": {"HSE06": 3.33, "HISS": 3.42, "r²SCAN": 3.35}, "at the conduction edge": {"HSE06": 2.16, "HISS": 2.3, "r²SCAN": 2.38}}, "against interstitial H, as found at one place 7.0 Å into the 4H-SiC": {"at the valence edge, where HSE06 gives that the charge +1": {"r²SCAN": 0.87}, "at mid-gap, where HSE06 gives that the charge +1": {"HSE06": 3.22, "r²SCAN": 3.31}, "at the conduction edge, where HSE06 gives that the charge −1": {"HSE06": 0.94, "r²SCAN": 1.22}}}, "reaction_energy_at_mid-gap_eV": {"exchanging atoms with H₂ molecules": {"HSE06": -1.06, "HISS": -1.16, "r²SCAN": -1.02}}, "effect on the gap of 4H-SiC": {"bare, it has a deep level in the gap; with the passivant, it has a deep level in the gap": ["HSE06", "HISS"], "bare, it has a deep level in the gap; with the passivant, it has the charge +1 across the gap, as a fixed charge or an ionised donor": ["TASK", "r²SCAN"]}, "lowest_held_charges_as_the_Fermi_level_rises_through_that_gap": {"bare": {"HSE06": ["+2", "+1", "0"], "HISS": ["+2", "+1", "0"], "TASK": ["+2", "+1", "0"], "r²SCAN": ["+2", "+1", "0"]}, "passivated": {"HSE06": ["+3", "+1"], "HISS": ["+3", "+1", "−1"], "TASK": ["+1"], "r²SCAN": ["+1"]}}, "charge_transition_levels_eV": {"bare": {"+2/+1": {"HSE06": 1.56, "HISS": 1.82, "TASK": 1.35, "r²SCAN": 1.13}, "+1/0": {"HSE06": 1.97, "HISS": 2.41, "TASK": 1.85, "r²SCAN": 1.64}, "0/−1": {"HSE06": 3.46, "HISS": 3.93, "TASK": 3.25, "r²SCAN": 2.99}, "−1/−2": {"HSE06": 3.59, "HISS": 4.08, "TASK": 3.3, "r²SCAN": 3.18}}, "passivated": {"+3/+2, which are never the lowest together in HSE06": {"HSE06": 1.16, "HISS": 1.4, "TASK": 0.93, "r²SCAN": 0.74}, "+3/+1": {"HSE06": 0.27, "HISS": 0.49, "TASK": -0.24, "r²SCAN": -0.15}, "+2/+1, which are never the lowest together in HSE06": {"HSE06": -0.61, "HISS": -0.41, "TASK": -1.41, "r²SCAN": -1.04}, "+1/0, which are never the lowest together in HSE06": {"HSE06": 3.5, "HISS": 3.92, "TASK": 3.45, "r²SCAN": 3.03}, "+1/−1": {"HSE06": 3.15, "HISS": 3.6, "TASK": 3.04, "r²SCAN": 2.76}, "0/−1, which are never the lowest together in HSE06": {"HSE06": 2.8, "HISS": 3.28, "TASK": 2.63, "r²SCAN": 2.5}}}, "agreement_of_the_functionals": {"spread_of_the_binding_energy_at_mid-gap": "0.09 eV, or 3% of HSE06's binding energy", "all_give_the_reaction_with_the_elements_one_sign": true}, "bare_at_mid-gap_in_HSE06": [{"charge": "+1", "net_spin_moment_mu_B": 1, "atoms": [{"atom": "O283", "bonds_angstrom": {"Si167": 1.818, "Si147": 1.834, "Si169": 1.837}, "bond_angles_degrees": [116.9, 118.0, 118.1], "iao_charge": -0.79}, {"atom": "Si174", "bonds_angstrom": {"O241": 1.623, "C156": 1.888, "C161": 1.909}, "bond_angles_degrees": [105.9, 110.9, 114.1], "iao_charge": 0.98, "iao_charge_in_the_clean_stack": 1.29}], "new_bonds_angstrom": {"Si147–O283": 1.83, "Si167–O283": 1.82, "Si169–O283": 1.84}, "largest_move_of_a_host_atom_angstrom": {"within 5 Å": 0.49, "beyond": 0.36}, "hirshfeld_spins": {"Si174": 0.51}, "hyperfine_couplings_MHz": [{"atom": "Si174", "isotope": "Si-29", "isotropic": -768.9, "principal_values": [-903.7, -702.6, -700.4]}, {"atom": "O283", "isotope": "O-17", "isotropic": -86.2, "principal_values": [-104.2, -77.2, -77.1]}, {"atom": "O241", "isotope": "O-17", "isotropic": -49.4, "principal_values": [-69.4, -40.2, -38.5]}, {"atom": "C161", "isotope": "C-13", "isotropic": 43.7, "principal_values": [37.5, 38.2, 55.5]}], "localised_orbitals": [{"eV": 0.83, "spin": "up", "filling": 1.0, "share_on_the_near_atoms": 0.62, "largest_shares": {"Si174": 0.45, "O283": 0.09, "C161": 0.08, "C156": 0.08}}], "included_correction_for_periodic_images_eV": 0.1}], "passivated_in_HSE06": [{"charge": "+3", "net_spin_moment_mu_B": 0, "atoms": [{"atom": "O283", "bonds_angstrom": {"Si167": 1.822, "Si169": 1.843, "Si147": 1.989}, "bond_angles_degrees": [112.0, 112.6, 118.5], "iao_charge": -0.79}, {"atom": "H284", "bonds_angstrom": {"O232": 0.999}, "iao_charge": 0.42}], "new_bonds_angstrom": {"Si147–O283": 1.99, "Si167–O283": 1.82, "Si169–O283": 1.84, "O232–H284": 1.0}, "largest_move_of_a_host_atom_angstrom": {"within 5 Å": 1.38, "beyond": 0.19}, "localised_orbitals": [{"eV": 1.72, "spin": "both", "filling": 0.0, "share_on_the_near_atoms": 0.48, "largest_shares": {"Si174": 0.3, "O283": 0.07, "O241": 0.05, "C156": 0.05}}], "included_correction_for_periodic_images_eV": 1.05}, {"charge": "+2", "net_spin_moment_mu_B": 1, "atoms": [{"atom": "O283", "bonds_angstrom": {"Si167": 1.814, "Si169": 1.815, "Si147": 1.872}, "bond_angles_degrees": [116.6, 116.6, 119.6], "iao_charge": -0.79}, {"atom": "H284", "bonds_angstrom": {"O232": 1.006}, "iao_charge": 0.42}, {"atom": "Si174", "bonds_angstrom": {"O241": 1.63, "C156": 1.88, "C161": 1.904}, "bond_angles_degrees": [106.6, 111.4, 114.1], "iao_charge": 0.98, "iao_charge_in_the_clean_stack": 1.29}], "new_bonds_angstrom": {"Si147–O283": 1.87, "Si167–O283": 1.81, "Si169–O283": 1.81, "O232–H284": 1.01}, "largest_move_of_a_host_atom_angstrom": {"within 5 Å": 1.33, "beyond": 0.37}, "hirshfeld_spins": {"Si174": 0.51}, "hyperfine_couplings_MHz": [{"atom": "Si174", "isotope": "Si-29", "isotropic": -728.1, "principal_values": [-862.4, -662.1, -659.9]}, {"atom": "O283", "isotope": "O-17", "isotropic": -92.5, "principal_values": [-111.4, -83.2, -83.0]}, {"atom": "O241", "isotope": "O-17", "isotropic": -53.6, "principal_values": [-72.9, -44.8, -43.1]}, {"atom": "C161", "isotope": "C-13", "isotropic": 40.5, "principal_values": [34.4, 35.2, 51.8]}], "localised_orbitals": [{"eV": 0.44, "spin": "up", "filling": 1.0, "share_on_the_near_atoms": 0.61, "largest_shares": {"Si174": 0.44, "O283": 0.09, "C156": 0.08, "C161": 0.08}}], "included_correction_for_periodic_images_eV": 0.47}, {"charge": "+1", "net_spin_moment_mu_B": 0, "atoms": [{"atom": "O283", "bonds_angstrom": {"Si147": 1.819, "Si167": 1.827, "Si169": 1.85}, "bond_angles_degrees": [117.3, 117.7, 118.0], "iao_charge": -0.8}, {"atom": "H284", "bonds_angstrom": {"Si174": 1.438}, "iao_charge": -0.14}], "new_bonds_angstrom": {"Si147–O283": 1.82, "Si167–O283": 1.83, "Si169–O283": 1.85, "Si174–H284": 1.44}, "largest_move_of_a_host_atom_angstrom": {"within 5 Å": 0.81, "beyond": 0.47}, "included_correction_for_periodic_images_eV": 0.1, "near_atoms_angstrom": {"O283": [-0.02, 0.36, -0.46], "H284": [-0.32, -0.88, 1.25], "Si169": [1.65, 0.55, 0.31], "Si167": [-1.42, 1.26, 0.29], "Si147": [-0.1, 0.04, -2.25], "O253": [1.34, 0.52, 1.88], "Si174": [-0.7, -2.17, 0.75], "O238": [-1.55, 1.01, 1.9], "C164": [2.82, -0.76, -0.28], "C157": [2.07, 2.25, -0.27], "C151": [-3.06, 0.69, -0.37], "C132": [1.15, -1.24, -2.74], "C156": [-2.28, -2.3, -0.26], "C125": [0.32, 1.75, -2.8], "Si172": [-3.52, -1.03, 0.28], "Si149": [2.87, -0.75, -2.18], "O241": [-1.09, -2.87, 2.16], "Si142": [2.05, 2.24, -2.2], "O225": [-3.43, -0.86, 1.91]}}, {"charge": "0", "net_spin_moment_mu_B": 1, "atoms": [{"atom": "O283", "bonds_angstrom": {"Si174": 1.635, "Si167": 1.665}, "bond_angles_degrees": [146.5], "iao_charge": -0.89}, {"atom": "H284", "bonds_angstrom": {"Si169": 1.53, "Si147": 1.796}, "bond_angles_degrees": [159.5], "iao_charge": -0.17}, {"atom": "Si147", "bonds_angstrom": {"H284": 1.796, "C125": 1.876, "C132": 1.885, "C131": 1.886}, "bond_angles_degrees": [88.6, 92.8, 110.7, 111.3, 113.4, 137.1], "iao_charge": 0.77, "iao_charge_in_the_clean_stack": 1.05}], "new_bonds_angstrom": {"Si147–H284": 1.8, "Si167–O283": 1.67, "Si169–H284": 1.53, "Si174–O283": 1.63}, "largest_move_of_a_host_atom_angstrom": {"within 5 Å": 0.4, "beyond": 0.25}, "hirshfeld_spins": {"Si147": 0.34, "Si169": 0.1, "C131": 0.07}, "hyperfine_couplings_MHz": [{"atom": "Si147", "isotope": "Si-29", "isotropic": -490.5, "principal_values": [-596.1, -439.8, -435.7]}, {"atom": "Si169", "isotope": "Si-29", "isotropic": -193.9, "principal_values": [-234.1, -173.8, -173.7]}, {"atom": "C131", "isotope": "C-13", "isotropic": 52.5, "principal_values": [46.5, 47.0, 64.1]}, {"atom": "H284", "isotope": "H-1", "isotropic": -28.4, "principal_values": [-50.1, -49.8, 14.9]}], "localised_orbitals": [{"eV": 1.92, "spin": "up", "filling": 1.0, "share_on_the_near_atoms": 0.7, "largest_shares": {"Si147": 0.28, "H284": 0.14, "C131": 0.08, "Si169": 0.06}}], "included_correction_for_periodic_images_eV": 0.0}, {"charge": "−1", "net_spin_moment_mu_B": 0, "atoms": [{"atom": "O283", "bonds_angstrom": {"Si174": 1.621, "Si169": 1.722}, "bond_angles_degrees": [147.9], "iao_charge": -0.89}, {"atom": "H284", "bonds_angstrom": {"Si169": 1.592, "Si147": 1.606}, "bond_angles_degrees": [145.0], "iao_charge": -0.26}], "new_bonds_angstrom": {"Si147–Si167": 2.63, "Si147–H284": 1.61, "Si169–O283": 1.72, "Si169–H284": 1.59, "Si174–O283": 1.62}, "largest_move_of_a_host_atom_angstrom": {"within 5 Å": 0.39, "beyond": 0.23}, "localised_orbitals": [{"eV": 1.21, "spin": "both", "filling": 1.0, "share_on_the_near_atoms": 0.61, "largest_shares": {"Si167": 0.2, "Si147": 0.14, "H284": 0.09, "C131": 0.09}}], "included_correction_for_periodic_images_eV": 0.09}], "hydrogen's_vibrations_in_r²SCAN": {"charge": "+1", "stretches_with_only_that_bond's_atoms_moving_per_cm": [{"bond": "Si174–H284", "length_angstrom": 1.438, "with_H": {"harmonic": 2508, "anharmonic_fundamental": 2456}, "with_D": {"harmonic": 1805, "anharmonic_fundamental": 1777}}], "harmonic_modes_of_its_H_with_all_other_atoms_held_per_cm": [741, 1047, 2481], "their_zero_point_energy_eV": {"H": 0.265, "D": 0.187}}, "higher_forms_with_the_passivant": {"charge +3": {"r²SCAN": [{"eV_higher": 0.11, "net_spin_moment_mu_B": 0, "new_bonds_angstrom": {"Si147–O283": 2.03, "Si167–O283": 1.78, "Si169–O283": 1.87, "O238–H284": 1.03}}, {"eV_higher": 0.74, "net_spin_moment_mu_B": 0, "new_bonds_angstrom": {"Si147–O283": 2.0, "Si167–O283": 1.83, "Si169–O283": 1.81, "O253–H284": 1.04}}, {"eV_higher": 0.79, "net_spin_moment_mu_B": 0, "new_bonds_angstrom": {"Si147–O283": 1.88, "C161–H284": 1.1, "Si167–O283": 1.85, "Si169–O283": 1.88}, "broken_bonds_angstrom": {"Si146–C161": 3.03}}, {"eV_higher": 0.88, "net_spin_moment_mu_B": 0, "new_bonds_angstrom": {"Si167–O283": 1.88, "Si169–O283": 1.99, "Si174–O283": 1.83, "O241–H284": 0.98}}, {"eV_higher": 0.91, "net_spin_moment_mu_B": 0, "new_bonds_angstrom": {"Si147–O283": 1.89, "C161–H284": 1.09, "Si167–O283": 1.78, "Si169–O283": 1.85, "Si174–H183": 1.62, "Si174–O225": 1.7}, "broken_bonds_angstrom": {"C161–Si174": 3.54}}, {"eV_higher": 0.95, "net_spin_moment_mu_B": 0, "new_bonds_angstrom": {"C161–H284": 1.1, "Si167–O283": 1.86, "Si169–O283": 1.93, "Si174–O283": 1.95}, "broken_bonds_angstrom": {"Si146–C161": 2.93}}, {"eV_higher": 1.22, "net_spin_moment_mu_B": 0, "new_bonds_angstrom": {"Si147–O283": 1.88, "C156–H284": 1.09, "Si167–O283": 1.84, "Si169–O283": 1.89}, "broken_bonds_angstrom": {"Si141–C156": 2.85}}, {"eV_higher": 1.35, "net_spin_moment_mu_B": 0, "new_bonds_angstrom": {"Si147–O283": 1.88, "C156–H284": 1.09, "Si167–O283": 1.84, "Si169–O283": 1.9}, "broken_bonds_angstrom": {"Si141–C156": 2.85}}, {"eV_higher": 1.86, "net_spin_moment_mu_B": 0, "new_bonds_angstrom": {"C102–Si147": 2.18, "Si167–O283": 1.87, "Si169–O283": 1.93, "O283–H284": 0.98}}]}, "charge +2": {"r²SCAN": [{"eV_higher": 0.08, "net_spin_moment_mu_B": 1, "new_bonds_angstrom": {"Si147–O283": 1.88, "Si167–O283": 1.78, "Si169–O283": 1.84, "O238–H284": 1.04}}, {"eV_higher": 0.62, "net_spin_moment_mu_B": 1, "new_bonds_angstrom": {"Si147–O283": 1.87, "C161–H284": 1.1, "Si167–O283": 1.82, "Si169–O283": 1.84, "Si174–O225": 1.85}, "broken_bonds_angstrom": {"C161–Si174": 3.14}}, {"eV_higher": 0.69, "net_spin_moment_mu_B": 1, "new_bonds_angstrom": {"Si147–O283": 1.89, "Si167–O283": 1.81, "Si169–O283": 1.79, "O253–H284": 1.04}}, {"eV_higher": 0.79, "net_spin_moment_mu_B": 1, "new_bonds_angstrom": {"Si147–O283": 1.83, "C161–H284": 1.11, "Si167–O283": 1.85, "Si169–O283": 1.85}, "broken_bonds_angstrom": {"Si146–C161": 2.87}}, {"eV_higher": 1.01, "net_spin_moment_mu_B": 1, "new_bonds_angstrom": {"Si147–O283": 1.87, "C156–H284": 1.13, "Si167–O283": 1.82, "Si169–O283": 1.87, "Si174–H284": 1.78}, "broken_bonds_angstrom": {"C156–Si174": 2.67}}, {"eV_higher": 1.9, "net_spin_moment_mu_B": 1, "new_bonds_angstrom": {"Si147–O283": 1.91, "Si167–O283": 1.84, "Si169–O283": 1.87}}]}, "charge +1": {"r²SCAN": [{"eV_higher": 0.99, "net_spin_moment_mu_B": 0, "new_bonds_angstrom": {"Si147–H284": 1.62, "Si167–O283": 1.68, "Si169–H284": 1.68, "Si174–O283": 1.67}}, {"eV_higher": 1.22, "net_spin_moment_mu_B": 0, "new_bonds_angstrom": {"Si147–H284": 1.57, "Si167–H284": 1.68, "Si169–O283": 1.73, "Si174–O283": 1.69}}, {"eV_higher": 2.02, "net_spin_moment_mu_B": 0, "new_bonds_angstrom": {"Si147–O283": 1.71, "C161–H284": 1.09, "Si167–Si174": 2.45, "Si169–O283": 1.7, "Si174–O225": 1.92}, "broken_bonds_angstrom": {"C161–Si174": 3.32}}, {"eV_higher": 2.11, "net_spin_moment_mu_B": 0, "new_bonds_angstrom": {"Si167–O283": 1.65, "Si174–O283": 1.66, "O238–H284": 1.04}}, {"eV_higher": 2.22, "net_spin_moment_mu_B": 0, "new_bonds_angstrom": {"Si147–O283": 1.72, "Si167–O283": 2.01, "Si169–O283": 1.72, "O238–H284": 1.01}}, {"eV_higher": 2.37, "net_spin_moment_mu_B": 0, "new_bonds_angstrom": {"Si147–O283": 1.83, "C156–H284": 1.11, "Si167–O283": 1.8, "Si169–O283": 1.88}, "broken_bonds_angstrom": {"C156–Si174": 2.95}}, {"eV_higher": 2.54, "net_spin_moment_mu_B": 0, "new_bonds_angstrom": {"Si167–O283": 1.67, "Si174–O283": 1.65, "O225–H284": 0.98}}, {"eV_higher": 2.66, "net_spin_moment_mu_B": 0, "new_bonds_angstrom": {"Si147–Si169": 2.63, "Si167–O283": 1.72, "Si174–O283": 1.68, "O253–H284": 1.0}}, {"eV_higher": 2.77, "net_spin_moment_mu_B": 0, "new_bonds_angstrom": {"Si167–O283": 1.69, "Si174–O283": 1.63, "O241–H284": 1.06}}, {"eV_higher": 3.58, "net_spin_moment_mu_B": 2, "new_bonds_angstrom": {"Si146–H284": 1.79, "Si147–O283": 1.84, "C161–H284": 1.16, "Si167–O283": 1.84, "Si169–O283": 1.84}, "broken_bonds_angstrom": {"Si146–C161": 2.93}}]}, "charge 0": {"r²SCAN": [{"eV_higher": 0.32, "net_spin_moment_mu_B": 1, "new_bonds_angstrom": {"Si147–H284": 1.48, "Si167–O283": 1.62, "Si169–O283": 1.63}}, {"eV_higher": 0.99, "net_spin_moment_mu_B": 1, "new_bonds_angstrom": {"Si147–Si167": 2.43, "Si167–O283": 1.69, "Si174–O283": 1.64, "O238–H284": 0.98}, "broken_bonds_angstrom": {"Si167–O238": 2.45}}, {"eV_higher": 1.32, "net_spin_moment_mu_B": 1, "new_bonds_angstrom": {"Si141–H284": 1.77, "Si147–O283": 1.84, "Si167–O283": 1.83, "Si169–O283": 1.83, "Si172–H284": 1.71}}, {"eV_higher": 1.76, "net_spin_moment_mu_B": 1, "new_bonds_angstrom": {"Si167–O283": 1.94, "Si174–O283": 1.67, "O283–H284": 0.99}}, {"eV_higher": 2.0, "net_spin_moment_mu_B": 1, "new_bonds_angstrom": {"Si167–O283": 1.7, "Si174–O283": 1.61, "O225–H284": 0.98}}, {"eV_higher": 2.51, "net_spin_moment_mu_B": 1, "new_bonds_angstrom": {"Si167–O283": 1.74, "Si174–O283": 1.6, "O241–H284": 1.02}}]}, "charge −1": {"HSE06": [{"eV_higher": 0.05, "net_spin_moment_mu_B": 0, "new_bonds_angstrom": {"Si167–O283": 1.71, "Si169–H284": 1.46, "Si174–O283": 1.6}}], "r²SCAN": [{"eV_higher": 0.17, "net_spin_moment_mu_B": 0, "new_bonds_angstrom": {"Si167–H284": 1.46, "Si169–O283": 1.72, "Si174–O283": 1.61}}, {"eV_higher": 0.65, "net_spin_moment_mu_B": 0, "new_bonds_angstrom": {"Si147–H284": 1.48, "Si167–O283": 1.6, "Si169–O283": 1.61}}, {"eV_higher": 0.75, "net_spin_moment_mu_B": 0, "new_bonds_angstrom": {"Si147–Si167": 2.35, "Si167–Si169": 2.47, "Si167–O283": 1.71, "Si174–O283": 1.6, "O238–H284": 0.97}, "broken_bonds_angstrom": {"Si167–O238": 2.61}}, {"eV_higher": 1.32, "net_spin_moment_mu_B": 0, "new_bonds_angstrom": {"Si136–H284": 1.82, "Si141–H284": 1.76, "Si147–O283": 1.69, "Si150–H284": 1.81, "Si169–O283": 1.69, "Si172–H284": 1.8}}, {"eV_higher": 1.65, "net_spin_moment_mu_B": 0, "new_bonds_angstrom": {"Si147–Si167": 2.55, "Si147–Si169": 2.61, "Si167–O283": 2.13, "Si174–O283": 1.63, "O283–H284": 0.99}}, {"eV_higher": 2.19, "net_spin_moment_mu_B": 0, "new_bonds_angstrom": {"Si147–Si167": 2.51, "Si167–O283": 1.74, "Si174–O283": 1.6, "O225–H284": 0.97}}, {"eV_higher": 2.77, "net_spin_moment_mu_B": 0, "new_bonds_angstrom": {"Si147–Si167": 2.55, "Si167–O283": 1.79, "Si174–O283": 1.58, "O241–H284": 1.03}}]}}, "run_times": ["r²SCAN relaxation in our DFT code, 19 runs (282 to 283 atoms): 48 to 201 s each on 16 vCPUs (AMD EPYC).", "search of the defect's forms with the learned potential PET-MAD, 6 runs (282 to 283 atoms): 469 to 900 s each on 16 vCPUs (AMD EPYC).", "r²SCAN single point with a search for lower states in our DFT code, 4 runs (282 to 283 atoms): 88 to 113 s each on 16 vCPUs (AMD EPYC).", "r²SCAN rough single points on the proposed forms in our DFT code, 18 runs (282 to 283 atoms): 55 to 126 s each on 16 vCPUs (AMD EPYC, AMD EPYC 9755, Intel Xeon 6975P-C).", "r²SCAN relaxation in our DFT code, 86 runs (282 to 283 atoms): 10 to 36 s each on one H100.", "relaxations with a learned potential, and not DFT, 23 runs (282 to 283 atoms): 7 to 16 s each on one shared H100.", "r²SCAN single point with a search for lower states in our DFT code, 14 runs (282 to 283 atoms): 11 to 16 s each on one H100.", "HSE06 relaxation in our DFT code, 6 runs (282 to 283 atoms): 197 to 437 s each on 16 vCPUs (AMD EPYC).", "HSE06 single point with a search for lower states in our DFT code, 4 runs (282 to 283 atoms): 28 to 41 s each on one H200.", "HSE06 relaxation in our DFT code, 15 runs (282 to 283 atoms): 14 to 41 s each on one H100.", "HSE06 single point with a search for lower states in our DFT code, 11 runs (282 to 283 atoms): 31 to 57 s each on one H100.", "HISS single point with a search for lower states in our DFT code, 10 runs (282 to 283 atoms): 46 to 77 s each on one H100.", "HISS single point with a search for lower states in our DFT code (282 atoms): 53 s on one H200.", "TASK single point with a search for lower states in our DFT code, 10 runs (282 to 283 atoms): 11 to 18 s each on one H100.", "TASK single point with a search for lower states in our DFT code (282 atoms): 84 s on 16 vCPUs (AMD EPYC).", "r²SCAN displacements of hydrogen in our DFT code (283 atoms): 466 s on 16 vCPUs (Intel Xeon 6975P-C)."]}